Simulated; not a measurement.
{"material": "amorphous Mg₀.₆Nb₀.₄O₁.₆ on GaN", "family": "amorphous insulators on GaN and silicon carbide", "design": {"channel": "GaN", "host": "Mg", "guest": "Nb", "share": 0.4, "nitrogen": 0}, "what": "band alignment of amorphous Mg₀.₆Nb₀.₄O₁.₆ on GaN(0001)", "method": "The line-up is the mean of 10 stacks in r²SCAN, and the insulator's edges are the median of 6 vibrating cells in dielectric-dependent PBE0. All were quenched with the learned potential PET-MAD. The channel's edges are HSE06's, with spin–orbit coupling. The code is our DFT code, but for the channel's lattice and spin–orbit shift and the permittivity, which are VASP's. The interfaces are abrupt, with no interlayer. A stack has a gap if r²SCAN gives it over 0.3 eV at its one k-point. The others are averaged in, and the barriers are unsound if they are the majority. The optical permittivity is from r²SCAN in VASP.", "check_against_measurements": {"summary": "Barriers for holes were compared with 18 photoemission values from three groups, mostly of simple oxides on GaN. A change of insulator within one group's values was 0.63 eV off, against 1.03 eV for predicting no change, but among the metal oxides alone it was hardly better than predicting no change. Barriers for electrons failed the same check (1.6 eV off, no better than no change), and oxynitrides, the interface's own dipole and the other properties are unchecked.", "properties": {"barrier for holes": {"bar": "missed, with an error in a change of 0.63 eV, where 0.5 was allowed and predicting no change gives 1.03", "least_change_taken_as_resolved": "0.65 eV"}}, "failed": {"barrier for electrons": "an error in a change of 1.63 eV, against a bar of 0.50 and 1.60 for predicting no change"}}, "known_limit": "Against 12 measured cases on GaN and SiC, ten of this method's conduction edges were within about 0.8 eV, as often high as low. MgO's was about 3 eV too low, and that of an oxide of Al and Ti 1.5 eV too high. So a change in the barrier for electrons between insulators was no better than predicting none.", "caveats": ["By our own rule, a cell is partly crystallised if its cations' strongest Bragg peak is over half a perfect crystal's. Glassy ones have 0.15 to 0.4 of it, and some lie between.", "The hybrid's gaps of these glasses can miss those of real films by about 2 eV either way. Silica's is 9.9 eV against a measured 8.9 (Afanas'ev and Stesmans, 2000), and MgO's barriers on GaN are 2.3 eV for holes and 0.1 for electrons, against a measured 1.2 and 2.8 (Supardan and colleagues, 2019)."], "why_null": "On GaN, this method put the conduction edge about 3 eV too low for MgO, and 1.5 eV too high for an oxide of Al and Ti, so it gives no barrier for electrons for insulators like those.", "against_photoemission": "This very pair wasn't compared. In the check's MgO on GaN, the insulator's conduction edge over the channel's valence edge is 2.91 eV below one group's measured value, and the barrier for holes is 1.12 eV above one group's measured value. This design may miss by another amount.", "percent_of_stacks_with_a_gap": 100.0, "channel_gap_ev": 3.154, "values": {"electron_barrier_ev": null, "hole_barrier_ev": 1.6, "insulator_gap_ev": 5.961, "density_g_cm3": 3.786, "optical_permittivity": 3.483}, "standard_errors_of_sampling": {"electron_barrier_ev": null, "hole_barrier_ev": 0.113, "insulator_gap_ev": 0.144, "density_g_cm3": 0.049, "optical_permittivity": 0.05}, "partly_crystallised_but_counted_with_the_rest": {"stacks": "0 of 10", "cells_of_the_glass": "0 of 6"}, "definitions": "The barrier for holes is the channel's valence edge less the insulator's, and that for electrons is the insulator's conduction edge less the channel's. By our own rule, the glass's valence edge passes over one filled level for every 20 anions, which in oxides usually puts it 0.2 to 0.7 eV under the highest, and with nitrogen can put it further. Its conduction edge passes over up to as many empty levels that are spread over fewer than ten atoms.", "run_times": ["r²SCAN and HSE06 on the channel's crystal in our DFT code (4 atoms): 11 s on 16 vCPUs (Intel Xeon).", "melt, quench and vibrations of the glass with PET-MAD, 6 runs (117 atoms): 2,154 to 2,867 s each on 4 vCPUs (AMD EPYC).", "r²SCAN relaxation of the glass in our DFT code, 6 runs (117 atoms): 114 to 798 s each on 16 vCPUs (AMD EPYC, Intel Xeon).", "levels of the glass in our DFT code, once with HSE06 and twice with dielectric-dependent PBE0, 6 runs (117 atoms): 265 to 1,353 s each on 16 vCPUs (AMD EPYC, Intel Xeon).", "melt and quench of the insulator on the channel with PET-MAD, 10 runs (294 atoms): 858 to 2,534 s each on 16 vCPUs (AMD EPYC, Intel Xeon).", "r²SCAN relaxation of the stack in our DFT code, 10 runs (384 atoms): 367 to 1,174 s each on 16 vCPUs (AMD EPYC, Intel Xeon)."]}